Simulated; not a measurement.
{"formula": "FrMnHP3O10", "space_group": "C2", "property": "magnetic ground state among collinear orders", "method": {"name": "r²SCAN+U (U = 1.7 eV on Mn)", "program": "dft", "known_error": "On oxides and halides with a U in our tests, it told rightly whether a magnet has a net moment or is an antiferromagnet in 158 of 184, missed measured ordered moments by 0.3 μB on average, and gave an order to 10 of 11 that really have none."}, "notes": ["The moments are spins alone, and a site's is that within a sphere whose radius is about 0.4 of its atom's shortest bond.", "A label such as O2 counts that element's sites, in the structure's order.", "The values with spin–orbit coupling rest on a further run, with no atom moved and the spins started along c. All the others leave it out.", "Nearly all the compounds of Fr from which the hull is built are copies of like elements' compounds, so a missing competing phase is likelier than usual.", "In our tests on oxides, the gap in r²SCAN with a U missed measured ones by 0.5 eV on average, and was about as often too wide as too narrow."], "caution": "Some of these results are doubtful; see the notes after them.", "structure": {"cell": {"a": 8.956, "b": 8.748, "c": 6.576, "beta": 113.01}, "sites": [["Fr", "2a", 0, 0, 0], ["Mn", "2b", 0, 0.3339, 0.5], ["H", "2b", 0, 0.7456, 0.5], ["P", "2a", 0, 0.4345, 0], ["P", "4c", 0.1765, 0.6159, 0.39], ["O", "4c", 0.0509, 0.7406, 0.357], ["O", "4c", 0.0648, 0.3478, 0.8571], ["O", "4c", 0.1419, 0.5483, 0.1473], ["O", "4c", 0.1502, 0.1699, 0.5247], ["O", "4c", 0.1637, 0.4855, 0.5363]], "relaxed_in": "r²SCAN+U (U = 1.7 eV on Mn)", "starting_structure": "a guess, made by putting other elements into another crystal's structure, with its cell estimated from like compounds, by learned potentials and a fit to DFT's volumes"}, "values": {"magnetic_order": "antiferromagnetic", "kind_of_order_is_decided_in_this_method": true, "net_moment_μB_per_formula_unit": 0.0, "site_moments_μB": {"Mn": [3.37, -3.37], "O2": [0.03, -0.03]}, "with_spin_orbit": {"sizes_of_spin_moments_μB": {"Mn": 3.36}}, "without_it_on_the_same_k_points": {"sizes_of_spin_moments_μB": {"Mn": 3.37}}, "list_of_orders": [{"order": "the ground state's order (spins opposed in none of the Mn–Mn pairs at 6.26 Å and all at 6.58 Å)", "energy_meV_per_magnetic_atom": -0.8}, {"order": "parallel spins", "energy_meV_per_magnetic_atom": 0}, {"order": "spins opposed in 1/4 of the Mn–Mn pairs at 6.26 Å and half at 6.58 Å", "energy_meV_per_magnetic_atom": 1.1}, {"order": "spins opposed in half of the Mn–Mn pairs at 6.26 Å and all at 6.58 Å", "energy_meV_per_magnetic_atom": 2.0}, {"order": "spins opposed in all of the Mn–Mn pairs at 6.26 Å and all at 6.58 Å", "energy_meV_per_magnetic_atom": 4.8}]}, "ground_state": {"method": "r²SCAN+U", "program": "dft", "energy_above_hull_meV_per_atom": 0}, "notes_on_the_results": {"notes": ["By their coarse meshes of k-points, the list's energies can be several meV off.", "Spins are parallel out to 6.26 Å, and opposed in all of the Mn–Mn pairs at 6.58 Å and in all at 7.71 Å. The spins form alternating (001) layers, 6.1 Å apart. With its spins parallel, the net moment is 4.00 μB per formula unit, which counts the spin outside the spheres too.", "This is the lowest state found from seven collinear starts. The list's distances and energies, per Mn, are from rougher runs with fewer k-points, on the structure relaxed from parallel spins. With the full k-points, and relaxed only where that promised a gain, this state lies 0.9 meV per Mn below parallel spins. Relaxing this order promised next to no gain, so its structure is the one to which the parallel start relaxed. The list leaves out further states, from +2.8 up.", "The electrons with a U may settle in several states, and this is the lowest that a search found in this cell."]}}